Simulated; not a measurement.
{"formula": "Sm2ZrS5", "space_group": "Pnma", "property": "band gap", "method": {"name": "HSE06, without phonons or spin–orbit coupling", "program": "our DFT code", "known_error": "In our tests on six semiconductors with 4f electrons in the core, HSE06's gap was narrower than the measured one, mostly an edge of absorption, by 0.35 eV on average and by up to 0.6."}, "notes": ["Real 4f levels can lie within the gap, and absorb light below it.", "The remaining notes are on the crystal's structure and ground state.", "Sm is calculated as trivalent, with its 4f electrons held in the core, so their moment and levels are left out. Its PAW file is pslibrary's, regenerated with an added f projector that was set by agreement with VASP.", "Sm's empty 4f level may really lie below the conduction band, and narrow the gap."], "structure": {"cell": {"a": 11.648, "b": 7.893, "c": 7.342}, "sites": [["Sm", "8d", 0.1775, 0.0017, 0.0277], ["Zr", "4c", 0.4929, 0.25, 0.0761], ["S", "4c", 0.207, 0.25, 0.315], ["S", "4c", 0.3171, 0.25, 0.8368], ["S", "4c", 0.4962, 0.25, 0.4462], ["S", "8d", 0.09, 0.036, 0.6622]], "relaxed_in": "r²SCAN", "starting_structure": "a calculated one from the Materials Project"}, "values": {"band_gap_eV": 1.88, "gap_type": "direct", "valence_top_at": "Γ", "conduction_bottom_at": "Γ", "least_direct_gap_eV": 1.88}, "ground_state": {"method": "r²SCAN", "program": "our DFT code", "energy_above_hull_meV_per_atom": 0, "band_gap_eV": 1.41, "magnetic_order_without_4f_moments": "none"}, "run_times": {"this_property": ["Our DFT code, HSE06 single point with band energies (32 atoms, 24 k-points, bands at 1 k-point): 4.2 min on 32 vCPUs (AMD EPYC)."]}}